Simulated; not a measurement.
{"step": "Mo(PF3)* → Mo* + PF3*", "face": "Mo₃Si(110)", "about": "Part of a network of reactions for the thermal atomic layer deposition of Mo3Si on itself. The slab was cut from the crystal at rev-vdW-DF2's lattice (a = 4.891 Å), and is 6.7 Å thick, with its lowest 44% of atoms held and Si outermost. In rev-vdW-DF2 it had the lowest surface energy of 15 endings of 5 low-index faces that aren't polar, each in its smallest cell, at chemical potentials midway between those of the film's equilibria with its two neighbouring solids. In rev-vdW-DF2's tests of this slab with Cl, CO and an adatom, a finer k-mesh than the energies' moved an energy of adsorption by up to 0.008 eV (0.5%), a wider cell (where the site was the same) by 0.005 eV (0.3%), and more held layers by 0.05 eV (3.1%), where the percentages are of those energies' mean size.", "method": "Plane-wave PAW DFT in our DFT code. rev-vdW-DF2 made the structures and vibrations, from starts that learned potentials proposed, and r²SCAN+rVV10, optB88-vdW and RPBE are single points on those structures. optB88-vdW is close kin to rev-vdW-DF2, so their agreement shows little, and RPBE has no dispersion, so it binds large fragments too weakly. A star marks what is adsorbed. Each fragment is alone in its cell on a clean face, where a film that grows is crowded and rough. Energies are electronic, with no zero-point energy unless they say so. The slab is Mo48Si24, with its lowest 32 atoms held, in a cell of 1.35 nm² by 25 Å, with a dipole correction. Its k-mesh is 2×2 shifted for structures and 3×3 shifted for energies, which are extrapolated from a Gaussian smearing of 0.2 eV. Each energy had a search for lower electronic states. rev-vdW-DF2's also tested for a magnet, and the other methods have spin only where it found one. Wavenumbers are with the slab held still, so by the reduced mass the stretch of a bond to one of its atoms is too low, by up to about half where that atom is much the lighter. Reactants and products are each at their lowest found, and apart, from runs that aren't among those timed here. Atoms count as bonded within 1.22 times the sum of their covalent radii plus 0.1 Å, and hollows of different stacking aren't told apart.", "search": "The learned potential PET-MAD began 18 scans and 40 guesses with the bonds half made, and refined the lowest, which it also tried at 24 other places. Another learned potential climbed from 32 copies of the lowest tops. DFT tried 4 of the lowest paths, and a lower one may exist. Moves between sites and conformers are taken to be faster than the step. One calculator jumped between all these structures, which is the likely cause of any warning on its trajectory's energy.", "known_errors": ["Against 15 barriers of small molecules on Ru, Rh, Ir and NiAl, derived from measurements (three are those of functionals that match molecular beams, one of them RPBE), the mean absolute error was 0.41 eV (46% of the mean size) in rev-vdW-DF2, 0.50 (55%) in r²SCAN+rVV10, 0.35 (39%) in optB88-vdW and 0.16 (18%) in RPBE. On average rev-vdW-DF2 put the 7 from the gas 0.56 eV (77%) too low, the 5 splittings on the surface 0.29 eV (31%) too low and the 3 recombinations 0.28 eV (22%) too high. In rev-vdW-DF2, 29 differences between them of over 0.2 eV (0.87 on average) were 58% off, and 86% had the right sign. So rev-vdW-DF2 missed our pass mark (0.2 eV and 25%, with differences under 50% off and 85% right in sign). RPBE met it. Trends between faces are barely tested. No measured case had a halogen, a precursor or a large ligand, or was on Mo or a silicide.", "In all 26 whole reactions that were checked against tabulated enthalpies (of metal halides, carbonyls and RuO₄), all four methods put the way from the gaseous precursor to the film too far uphill, by a mean 1.6 to 1.9 eV a molecule (47% to 57% of the mean size). Their spread doesn't show this error, and how it's shared among the steps is unknown.", "A random 162 steps were searched again on PET-MAD alone, about three times as hard and from another seed. In rev-vdW-DF2 its top was over 0.1 eV lower (about 14% of a typical barrier) in 24, and that much higher in 11. Only 10 of the lower ones were converged saddles that lead to the products, and those were at most 0.5 eV lower.", "As a test of the program alone, VASP made r²SCAN+rVV10 single points on the same structures for 1099 steps of smaller fragments without spin. Its barriers differed from our DFT code's by a mean 0.004 eV (0.6% of their mean size), and by at most 0.03."], "outcome": "In DFT a rough band between a minimum of the reactants and one of the products showed no saddle above both, so the top is the highest minimum on it.", "top_above_the_reactants_eV": {"rev-vdW-DF2": 1.15, "r²SCAN+rVV10": 1.32, "optB88-vdW": 1.11, "RPBE": 1.02, "range": "0.30 eV, 26% of their mean size (0.21 eV without RPBE)"}, "reaction_energy_eV": {"rev-vdW-DF2": -0.04, "r²SCAN+rVV10": -0.06, "optB88-vdW": -0.01, "RPBE": 0.08, "range": "0.14 eV, of values near zero (0.05 eV without RPBE)", "signs": "differ, but only by RPBE's"}, "rates": {"about": "By transition-state theory, at kT/h over the highest in free energy of the top and the two sides, with no tunnelling, diffusion or count of equivalent paths. Where two fragments meet, a constant is per site, and is to be multiplied by both coverages. The adsorbate's atoms vibrate harmonically on a rigid slab, with imaginary modes and those under 50 cm⁻¹ raised to that, which understates the entropy of what is loosely bound.", "°C": [200, 300, 400], "forward": {"rev-vdW-DF2_zero_point_change_to_the_top_eV": -0.03, "rev-vdW-DF2_prefactor_over_the_top_at_300_°C_per_s": "2.8e+14", "log10_rate_constant_per_s": {"rev-vdW-DF2": [2.4, 4.6, 6.1], "r²SCAN+rVV10": [0.6, 3.1, 4.9], "optB88-vdW": [2.8, 5.0, 6.5], "RPBE": [3.8, 5.8, 7.2], "range": [3.2, 2.7, 2.3], "range_without_RPBE": [2.2, 1.9, 1.6]}}, "backward": {"rev-vdW-DF2_zero_point_change_to_the_top_eV": -0.03, "rev-vdW-DF2_prefactor_over_the_top_at_300_°C_per_s": "3.8e+14", "log10_rate_constant_per_s": {"rev-vdW-DF2": [2.1, 4.4, 6.0], "r²SCAN+rVV10": [0.1, 2.8, 4.6], "optB88-vdW": [2.9, 5.0, 6.6], "RPBE": [4.8, 6.6, 7.9], "range": [4.7, 3.8, 3.3], "range_without_RPBE": [2.8, 2.2, 2.0]}}}, "in_rev-vdW-DF2": {"apart": {"Mo(PF3)*": "Mo to 3 Mo and 3 Si", "Mo*": "Mo to 3 Mo and 3 Si", "PF3*": "P to 1 Mo"}, "along_the_path": {"before": {"eV_against_the_top_on_the_structures_mesh": -0.23, "parting_Mo1–F4_Å": 2.36, "bonded": "Mo to 3 Mo and 3 Si"}, "top": {"eV_against_the_top_on_the_structures_mesh": 0.0, "parting_Mo1–F4_Å": 3.97, "bonded": "Mo to 3 Mo and 3 Si"}, "after": {"eV_against_the_top_on_the_structures_mesh": 0.0, "parting_Mo1–F4_Å": 3.97, "bonded": "Mo to 3 Mo and 3 Si"}}, "at_the_top": {"bonds_to_the_slab_Å": {"Mo1–Mo(s)": [2.37, 2.75, 2.75], "Mo1–Si(s)": [2.54, 2.71, 2.72]}, "own_bonds_Å": {"F2–P3": 1.6, "P3–F4": 1.6, "P3–F5": 1.6}, "bader_charge_e": 0.12, "bader_charges_e": {"Mo1": 0.19, "F2": -0.81, "P3": 2.33, "F4": -0.8, "F5": -0.79}, "work_function_eV": {"clean": 4.7, "with_it": 4.68}, "d_band_centre_of_the_bonded_atoms_when_clean_eV": -0.36, "largest_move_of_a_slab_atom_Å": 0.16, "wavenumbers_cm-1": "7 19 29 35 56 65 86 154 201 318 320 443 769 776 794", "structure_Å": "Mo1 0.00 0.00 0.80; F2 4.38 2.09 2.75; P3 3.32 3.21 3.18; F4 2.05 2.25 3.34; F5 3.72 3.27 4.72; Mo(s) 0.62 -1.26 -1.57; Mo(s) -1.39 0.17 -1.57; Mo(s) 1.08 1.53 -0.65; Si(s) -1.31 2.28 0.13; Si(s) 2.59 -0.48 0.13; Si(s) -1.41 -1.99 0.07"}}, "run_times": ["a search for a fragment's poses with the learned potential PET-MAD (77 atoms): 537 s on 16 vCPUs (AMD EPYC).", "a search for a step's saddles with the learned potential PET-MAD (77 atoms): 1,680 s on 16 vCPUs (Intel Xeon).", "rev-vdW-DF2 search for a saddle and its ends in our DFT code, with the learned potential PET-MAD choosing the steps, 2 runs (77 atoms): 569 to 2,162 s each on 16 vCPUs (AMD EPYC).", "rev-vdW-DF2 relaxation of a slab in our DFT code (72 atoms): 31 s on 16 vCPUs (AMD EPYC).", "rev-vdW-DF2 single point on a slab in our DFT code, with a search for lower electronic states, 3 runs (72 to 77 atoms): 15 to 307 s each on 16 vCPUs (AMD EPYC).", "r²SCAN+rVV10 single point on a slab in our DFT code, with a search for lower electronic states, 2 runs (72 to 77 atoms): 108 to 136 s each on 16 vCPUs (AMD EPYC).", "optB88-vdW single point on a slab in our DFT code, with a search for lower electronic states, 2 runs (72 to 77 atoms): 43 to 68 s each on 16 vCPUs (AMD EPYC).", "RPBE single point on a slab in our DFT code, with a search for lower electronic states, 2 runs (72 to 77 atoms): 35 to 46 s each on 16 vCPUs (AMD EPYC).", "searches for saddles and their ends with a learned potential, and not DFT (77 atoms): 43 s on one shared H100.", "rev-vdW-DF2 force constants of an adsorbate by finite differences in our DFT code (77 atoms): 547 s on 16 vCPUs (AMD EPYC)."]}